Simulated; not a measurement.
{"material": "A free film of antipolar orthorhombic (Pbca) ZrO2 with (100) faces, 6 layers of cations thick, at its crystal's own lattice, with 1 × (HF taken up) on each face of the cell", "series": ["A free film of antipolar orthorhombic (Pbca) ZrO2 with (100) faces, 6 layers of cations thick, at its crystal's own lattice, with both faces ended alike. What changes is the ending.", "A free film of ZrO2 with faces that come from the fluorite cube's {100}, 6 layers of cations thick, at its crystal's own lattice, with 1 × (HF taken up) on each face of the cell. What changes is the phase and its face.", "A free film of a compound in the phase antipolar orthorhombic (Pbca) with (100) faces, 6 layers of cations thick, at its crystal's own lattice, with 1 × (HF taken up) on each face of the cell. What changes is the compound.", "A free film of antipolar orthorhombic (Pbca) ZrO2 with (100) faces, 6 layers of cations thick, at its crystal's own lattice, with n × (HF taken up) on each face of the cell. What changes is the number n."], "method": "Plane-wave PAW DFT in VASP 6.6.1, with static nuclei and a 600 eV cutoff, on a neutral periodic film of Zr12O24F2H2 with 14 Å of vacuum and a dipole correction. It was cut from the crystal's r²SCAN+rVV10 structure (indexed on a cell of 10.068, 5.263 and 5.085 Å at 90.0°, 90.0° and 90.0°), with a face of 5.085 × 5.263 Å at 90.0°. Energies are on a 2×2 k-mesh that is shifted off Γ. Levels are on a 2×2 one with Γ, which can miss a band's edge, and so are HSE06's energies, as differences from r²SCAN+rVV10's. One-shot HSE06 is HSE06's energy and levels on r²SCAN+rVV10's orbitals, without self-consistency. There is no vibrational energy, substrate or electrode. The learned potential PET-MAD, with an electrostatic term of ours, relaxed 423 arrangements of a face on 1 cut of the crystal, with the inside held, and then 48 whole films. It also relaxed 1 start made from the forms that like films take at another thickness or strain, in a smaller cell or in a like compound. With steps from PET-MAD, r²SCAN+rVV10 relaxed 3 structures, and this is the lowest that keeps the phase. The others ended +0.07 and +0.10 eV from it. No larger cell was searched, and no other phase unless this film or a like one fell into it. Every atom was free, with no symmetry. The other functionals' values are single points on that structure and on its crystal's. By our own marks, a film keeps its phase if at most a twentieth of its middle layers' bonds break, as few are new, and as vectors they lie within 0.35 Å of the crystal's on average. A bond that moves by over 1.2 Å counts as broken.", "known_errors": ["We have no measured energy for this sort of ending.", "The crystals' ionisation energies in HSE06, one-shot or self-consistent, against 9 from photoemission on oxides and GaN: 7% off on average (our mark is 10%), and 3 are too large in size; the changes between them are 71% off (mark 50%), and 24 of 27 go the right way. This missed our marks.", "A search with twice the effort, from another seed, found a lower form, by over 0.02 J/m², in 3 of 34 films with an ending or moved ions that keep their phase. The largest gain was 0.09 J/m², or 8% of their mean surface energy.", "The records give the forms so found, but a film with no such start may have missed as much.", "With hydrogen on the faces, the levels depend on which of several nearly tied arrangements is lowest. In 33 of our first 94 watered films with several forms, those within 0.1 eV of each other differed by over 0.5 eV in the vacuum's step, and by up to 1.9 eV, or 30% of an ionisation energy.", "In PBEsol, Quantum ESPRESSO's energies for each area differ from VASP's by 1.1% on average, in 82 of our bare films.", "On average over the 319 of our bare ZrO2 films that had both, one-shot HSE06 differs from self-consistent HSE06 by 0.2% in the energy for each area, +0.05 eV (+0.6%) in the ionisation energy and +0.12 eV (+2.4%) in the gap."], "doubts": ["Some of these results are doubtful; see the notes after them."], "thickness_at_the_crystal's_density_nm": 1.51, "r²SCAN+rVV10_phase": "Of the 40 bonds that its middle has as cut, it has broken 0, and it has made 0 new. As vectors they lie 0.02 Å from the crystal's. The coordination there is 6.9. So it keeps its phase.", "energies": {"about": "The film's energy over that of its crystal and the gases, for the area of its two faces, so it's their mean. The cell takes up 2 HF, as free molecules at 0 K.", "surface_energy_J_per_m2": {"r²SCAN+rVV10": 0.675, "r²SCAN": 0.497, "PBEsol": 0.442, "LDA": 0.461, "one-shot HSE06": 0.457, "HSE06": 0.453, "spread_as_percent_of_the_main_value": 35}, "the_compound's_usual_phase": "monoclinic (P2₁/c)", "the_film's_energy_over_that_phase's_crystal_and_the_gases_meV_per_cation": {"r²SCAN+rVV10": 208.9, "r²SCAN": 178.1, "PBEsol": 164.0, "LDA": 154.7, "one-shot HSE06": 181.8, "HSE06": 181.1}, "its_own_crystal's_part_of_that_meV_per_cation": {"r²SCAN+rVV10": 21.0, "r²SCAN": 39.8, "PBEsol": 41.0, "LDA": 26.4, "one-shot HSE06": 54.5, "HSE06": 55.1}, "coverage": "3.74 × (HF taken up) per nm²", "energy_of_the_change_from_the_bare_film_eV": {"for": "each (HF taken up)", "r²SCAN+rVV10": -2.41, "r²SCAN": -2.307, "PBEsol": -2.145, "LDA": -2.486, "one-shot HSE06": -2.167, "HSE06": -2.17, "methods_agree_on_the_sign": "yes"}}, "r²SCAN+rVV10_stress": {"about": "The film's stress beyond its crystal's, as the mean of its two faces. It's positive where a face would shrink, and x is along the cell's first axis.", "surface_stress_N_per_m": {"xx": -2.72, "yy": 0.15, "xy": -0.03}}, "levels_eV": {"the_top's_vacuum_over_the_bottom's": {"r²SCAN+rVV10": 0.02, "r²SCAN": 0.02, "PBEsol": 0.02, "LDA": 0.02, "HSE06": 0.02}, "about_the_edges": "Against the vacuum beside each face. The film's own edges are its last filled and first empty levels, wherever in the film they lie. The crystal's edges are those of the bulk, placed by the mean potential at the middle layers' cations, so they leave out surface states and confinement.", "the_film's_own_edges": {"r²SCAN+rVV10": {"top": {"ionisation_energy": 8.19, "electron_affinity": 3.89}, "bottom": {"ionisation_energy": 8.17, "electron_affinity": 3.87}, "gap": 4.3}, "one-shot HSE06": {"top": {"ionisation_energy": 8.97, "electron_affinity": 3.43}, "bottom": {"ionisation_energy": 8.95, "electron_affinity": 3.41}, "gap": 5.55}, "HSE06": {"top": {"ionisation_energy": 9.01, "electron_affinity": 3.58}, "bottom": {"ionisation_energy": 8.99, "electron_affinity": 3.55}, "gap": 5.44}}, "the_crystal's_edges": {"r²SCAN+rVV10": {"top": {"ionisation_energy": 8.33, "electron_affinity": 3.97}, "bottom": {"ionisation_energy": 8.31, "electron_affinity": 3.95}, "gap": 4.35}, "one-shot HSE06": {"top": {"ionisation_energy": 9.08, "electron_affinity": 3.51}, "bottom": {"ionisation_energy": 9.06, "electron_affinity": 3.49}, "gap": 5.57}, "HSE06": {"top": {"ionisation_energy": 9.15, "electron_affinity": 3.67}, "bottom": {"ionisation_energy": 9.13, "electron_affinity": 3.65}, "gap": 5.48}}, "change_in_the_crystal's_ionisation_energy_from_the_bare_film_as_the_faces'_mean": {"r²SCAN+rVV10": 0.55, "one-shot HSE06": 0.55, "HSE06": 0.61, "methods_agree_on_the_sign": "yes"}}, "r²SCAN+rVV10_structure": {"about": "Coordinations are Hoppe's effective ones, with their weighted bond lengths. An anion's charge is Bader's, with its hydrogens'. A face's anions are those down to 1.2 Å under its outer layer of cations.", "space_group_within_0.05_A": "P1", "its_cut_leaves_two_like_faces": true, "the_crystal": {"coordination": 6.8, "bond_A": 2.151, "bader_charge_e": 2.68, "anions": ["8 O on 3 cations at 2.12 Å, -1.33 e", "8 O on 4 cations at 2.19 Å, -1.35 e"]}, "layers_of_cations_from_the_top": {"coordination": [5.9, 6.8, 6.9, 6.9, 6.8, 5.9], "bond_A": [2.098, 2.149, 2.152, 2.152, 2.149, 2.098], "bader_charge_e": [2.66, 2.67, 2.68, 2.68, 2.67, 2.66]}, "spacings_between_them_A": [2.322, 2.712, 2.323, 2.712, 2.323], "their_changes_from_the_crystal's_percent": [-0.1, 0.1, -0.1, 0.1, -0.1], "each_face's_anions_and_any_foreign_ones_inside": {"top": ["1 F on 1 cation at 1.97 Å, -0.74 e", "1 O on 2 cations at 1.97 Å, -1.21 e", "2 O on 4 cations at 2.21 Å, -1.36 e", "1 OH on 2 cations at 2.12 Å, -0.65 e"], "bottom": ["1 F on 1 cation at 1.97 Å, -0.74 e", "1 O on 2 cations at 1.97 Å, -1.21 e", "2 O on 4 cations at 2.21 Å, -1.36 e", "1 OH on 2 cations at 2.12 Å, -0.65 e"]}, "cell_A": [[5.085, 0.0, 0.0], [0.0, 5.263, 0.0], [0.0, 0.0, 29.7]], "fractional_positions": {"F": "0.7096 0.8186 0.7647; 0.8068 0.3220 0.2353", "H": "0.6671 0.4898 0.7633; 0.8413 0.9906 0.2366", "O": "0.5870 0.3621 0.7441; 0.0872 0.1928 0.7419; 0.0038 0.7375 0.6798; 0.5059 0.7665 0.6769; 0.5024 0.2431 0.6629; 0.0011 0.2548 0.6584; 0.3724 0.6200 0.5988; 0.8780 0.8699 0.5983; 0.3759 0.1219 0.5715; 0.8702 0.3745 0.5704; 0.5051 0.7358 0.5080; 0.0064 0.7586 0.5076; 0.5012 0.2586 0.4925; 0.0025 0.2359 0.4921; 0.6374 0.8745 0.4297; 0.1316 0.6218 0.4286; 0.6294 0.3699 0.4018; 0.1352 0.1198 0.4013; 0.5060 0.7552 0.3418; 0.0048 0.7430 0.3371; 0.0015 0.2663 0.3233; 0.5037 0.2376 0.3201; 0.4193 0.6914 0.2583; 0.9193 0.8635 0.2562", "Zr": "0.7692 0.0463 0.7130; 0.2541 0.4515 0.7043; 0.2533 0.9618 0.6306; 0.7493 0.5391 0.6303; 0.2491 0.4624 0.5392; 0.7512 0.0333 0.5391; 0.7563 0.5333 0.4610; 0.2585 0.9624 0.4609; 0.7581 0.0392 0.3698; 0.2540 0.4619 0.3695; 0.2532 0.9514 0.2958; 0.7386 0.5462 0.2871"}}, "notes_on_the_results": {"doubts": ["The bare film that its change counts from is only metastable, 0.33 J/m² over one that has left the phase, in r²SCAN+rVV10."]}, "run_times": ["a crystal's r²SCAN+rVV10 relaxation in VASP, with steps from PET-MAD, 2 runs (12 to 24 atoms): 274 to 554 s each on 16 vCPUs (AMD EPYC).", "a search of the faces with the learned potential PET-MAD, 5 runs (36 to 40 atoms): 184 to 404 s each on 16 vCPUs (AMD EPYC, Intel Xeon).", "a film's r²SCAN+rVV10 relaxation in VASP, with steps from PET-MAD, 7 runs (36 to 40 atoms): 351 to 1,373 s each on 16 vCPUs (AMD EPYC, Intel Xeon).", "relaxations with the learned potential PET-MAD, 8 runs (36 to 40 atoms): 33 to 71 s each on 8 vCPUs (AMD EPYC, Intel Xeon).", "a film's single points in VASP, in r²SCAN+rVV10, r²SCAN, PBEsol and the LDA, with Bader's charges by critic2, 2 runs (36 to 40 atoms): 484 to 702 s each on 16 vCPUs (AMD EPYC, Intel Xeon).", "a film's one-shot HSE06 single point in VASP, after one in r²SCAN+rVV10, 2 runs (36 to 40 atoms): 485 to 639 s each on 16 vCPUs (AMD EPYC).", "a film's HSE06 single point in VASP, after one in r²SCAN+rVV10, 2 runs (36 to 40 atoms): 2,006 to 2,496 s each on 32 vCPUs (Intel Xeon).", "a crystal's single points in VASP, in r²SCAN+rVV10, r²SCAN, PBEsol and the LDA, with Bader's charges by critic2 (24 atoms): 333 s on 8 vCPUs (AMD EPYC).", "a crystal's one-shot HSE06 single point in VASP, after one in r²SCAN+rVV10, 2 runs (24 atoms): 216 to 330 s each on 16 vCPUs (AMD EPYC).", "a crystal's HSE06 single point in VASP, after one in r²SCAN+rVV10, 3 runs (12 to 24 atoms): 1,148 to 4,087 s each on 32 vCPUs (AMD EPYC).", "a crystal's single points in VASP, in r²SCAN+rVV10, r²SCAN, PBEsol and the LDA, with Bader's charges by critic2, 2 runs (12 to 24 atoms): 179 to 523 s each on 16 vCPUs (AMD EPYC).", "a crystal's one-shot HSE06 single point in VASP, after one in r²SCAN+rVV10 (12 atoms): 197 s on 8 vCPUs (AMD EPYC).", "a molecule's r²SCAN+rVV10 relaxation in VASP, and its single points in the other functionals (2 atoms): 496 s on 16 vCPUs (AMD EPYC)."]}